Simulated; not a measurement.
{"formula": "Rb2Na3ReO6", "space_group": "C2/m", "property": "point defect", "of": {"defect": "interstitial H"}, "method": {"name": "HSE06 supercell at one k-point, with the atoms held where r²SCAN left them after a search in PBEsol, and corrected for its size", "program": "VASP 6.6.1, with our DFT code for the band gap and the permittivities, and pydefect 0.10.1 for the correction"}, "notes": ["Charges from +1 to −1 were calculated, in a supercell of 48 atoms whose images lie 9.6 Å apart. There, at one mean-value k-point, away from Γ, VASP relaxed twelve defect structures with PBEsol, and then, with r²SCAN, the best at each charge that the defect held. A relaxation stops, often at its first step in the second functional, once it is predicted to gain under 4 meV more in the first or 8 meV in the second, and that gain is counted. One that runs out of steps may have up to 50 meV left. The size correction (after Kumagai and Oba) uses a static permittivity of 10.0 to 17.6 by axis.", "Only its likeliest places were calculated, so a lower one may have been missed. Only the nearest neighbours are listed, so longer bonds may be left out.", "The remaining notes are on the crystal's structure and ground state.", "The gap in r²SCAN is typically 20 to 30% too narrow, by our tests."], "caution": "Some of these results are doubtful; see the notes after them.", "values": {"host_band_gap_eV": 3.54, "stable_charges": [1, 0], "further_charges_may_be_stable": true, "transition_levels": [{"charges": "+1/0", "above_valence_band_eV": 2.7, "below_conduction_band_eV": 0.84}]}, "structure": {"cell": {"a": 5.78, "b": 10.392, "c": 6.466, "beta": 115.15}, "sites": [["Rb", "4g", 0, 0.3251, 0], ["Na", "2a", 0, 0, 0], ["Na", "4h", 0, 0.1659, 0.5], ["Re", "2d", 0, 0.5, 0.5], ["O", "4i", 0.3033, 0, 0.6673], ["O", "8j", 0.2179, 0.371, 0.6952]], "relaxed_in": "r²SCAN", "starting_structure": "a calculated one from the Open Quantum Materials Database"}, "ground_state": {"method": "r²SCAN", "program": "our DFT code", "energy_above_hull_meV_per_atom": 43, "magnetic_order": "none"}, "notes_on_the_results": {"notes": ["VASP then ran HSE06 on two of the defect's structures and on the perfect cell, with the atoms held. Those are the states that were stable in r²SCAN or might become so, and the hybrid hasn't tested any other charge. The valence-band top is the perfect cell's highest level, moved by r²SCAN's step from its k-point to the true top, and the gap of 3.5 eV is HSE06's by our DFT code. These values leave out spin–orbit coupling, which narrows the ground state's gap by 0.05 eV.", "As the Fermi level rises through the gap, the defect's charge goes from +1 to 0. (+1/0) lies 2.70 eV above the valence-band top and 0.84 eV below the conduction-band bottom. No negative state was found to be stable in the gap (but no starting structure put a second electron into the first one's distortion).", "Counting from the valence-band top, the study from r²SCAN's energies, in the same gap, has (+1/0) at 2.14 eV. That study's energy at a charge of 0 isn't plain r²SCAN's, whose self-interaction tends to spread a carrier. The trapped electron's energy is taken from its orbital, as calculated in the same structure without that carrier.", "At a charge of +1, it has 1 O at 0.98 Å. At a charge of 0, with one unpaired electron and 74% of the atoms' spin on one Re, it has 1 O at 0.97 Å.", "With self-interaction taken out, the study in r²SCAN traps an electron 1.40 eV from the conduction-band bottom, at a charge of 0. Methods can differ by half an eV or more on such a carrier, even on one structure.", "HSE06 often makes so wide a gap too narrow, by a few tenths of an eV or, in the widest, by over 2 eV, so levels may lie further from one edge or both than is given, and one just inside the true gap may be missed."], "on_the_method": {"known_error": "This sort of defect wasn't checked systematically, but donors' levels deeper than 0.1 eV were 0.3 eV from measured ones on average, and anion vacancies' 0.5 eV."}}, "run_times": {"this_property": ["Our DFT code, r²SCAN single point (12 atoms, 4×4×4 k-mesh): 11 s on 4 vCPUs (Intel Xeon).", "Our DFT code, HSE06 single point (12 atoms, 4×4×4 k-mesh): 22 s on 16 vCPUs (AMD EPYC).", "Our DFT code, r²SCAN single point with band energies (12 atoms, 5×5×5 k-mesh, bands at 4 k-points): 13 s on 4 vCPUs (Intel Xeon).", "Our DFT code, r²SCAN DFPT Γ-point phonons, permittivity and Born charges with their ground state (12 atoms, 100 k-points, further k-points of its own for the field's response): 41 s on 16 vCPUs (Intel Xeon).", "pydefect, finite-size charge corrections, 17 runs: 2 to 3 s each on 4 vCPUs, summing to 40 s.", "Its runs, timed or not, include those on the perfect crystal, and the semilocal search for the defect's structures."]}}